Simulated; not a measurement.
{"formula": "Ag6TiF12", "space_group": "R-3", "property": "band gap", "method": {"name": "HSE06, without phonons or spin–orbit coupling", "program": "dft", "known_error": "In our tests HSE06 and r²SCAN disagreed on which magnets are half-metals, as on Co₂MnSi and Co₂FeSi, and we have no test of one spin's gap against measurement."}, "notes": ["HSE06 exaggerates a metal's splitting of the spins, and can make a half-metal of one that really has no such gap, or no moments.", "The calculation keeps the crystal's symmetry, so it could miss a gap that needs orbitals or charges to order, or atoms to pair.", "The remaining notes are on the crystal's structure and ground state.", "Without a U, r²SCAN can turn an insulating oxide or halide with moments into a metal.", "r²SCAN can give a metal moments that are too large, or that the real one lacks, and can choose the wrong order."], "values": {"band_gap_eV": 0.0, "gap_of_one_spin_eV": 3.88, "sizes_of_the_largest_moments_within_atomic_spheres_μB": {"Ag": 0.22}}, "structure": {"cell": {"a": 10.072, "c": 9.614}, "sites": [["Ag", "18f", 0.0414, 0.2464, 0.65], ["Ti", "3a", 0, 0, 0], ["F", "18f", 0.021, 0.234, 0.3993], ["F", "18f", 0.0558, 0.1742, 0.8899]], "relaxed_in": "r²SCAN", "starting_structure": "a calculated one from the Alexandria database"}, "ground_state": {"method": "r²SCAN", "program": "dft", "energy_above_hull_meV_per_atom": 7, "band_gap_eV": 0.0, "magnetic_order": "ferromagnetic"}, "notes_on_the_results": {"notes": ["It is a half-metal in HSE06: the majority spin has a gap of 3.88 eV, with the Fermi level about 0.9 eV above the gap's lower edge.", "In r²SCAN it is a half-metal too.", "The remaining notes are on the crystal's structure and ground state.", "The ground state's Fermi level lies about 0.3 eV below a gap of about 1.8 eV, with 2 holes between them for every 19 atoms."]}, "run_times": {"this_property": ["HSE06 single point with band energies (19 atoms, 4×4×4 k-mesh, bands at 7 k-points, spin-polarised): 5.5 min on 16 vCPUs (AMD EPYC).", "PBEsol+U single point (19 atoms, 3×3×3 k-mesh, spin-polarised): 7 s on 4 vCPUs (AMD EPYC).", "HSE06 single point (19 atoms, 4×4×4 k-mesh, spin-polarised): 3.8 min on 16 vCPUs (AMD EPYC).", "Together these used 2.5 vCPU-hours."]}}